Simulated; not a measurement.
{"formula": "La2MgCu4Ga3", "space_group": "P-4m2", "property": "orbital make-up of the electronic states", "method": {"name": "r²SCAN, with Löwdin's projections of the states", "program": "our DFT code", "known_error": "In our tests on 61 crystals, our DFT code and VASP agreed within 0.05 eV on a centre and 1 point on a share nine times in ten, but another choice of orbitals often changes a share by 10 to 60% of itself, and typically moves a centre by 0.1 eV, or by 0.3 for an early metal's d and 0.7 for a metal's p."}, "notes": ["Our DFT code projects the states on free atoms' orbitals, made orthogonal by Löwdin's method, and our own script averages over energy, so counts and shares are approximate.", "A shell's centre is the mean energy of the middle 80% of its filled states, over all its element's atoms, and its marks are the means around their 10% and 90% points. Its count includes its share of the bonds, so a formally empty shell has one too.", "Energies are from the Fermi level, and states are counted down to −12 eV, or −17 for La 5d, Ga 4s and Ga 4p. A shell may have gaps between its marks, so its centre is a mean and needn't be a level. Weight in a distant band can pull a mark far out, and the centre too.", "Densities of states are of both spins, and are converged to about 5%, except beside narrow peaks and in dips. Those at the Fermi level are averaged over about 0.1 eV, so beside a steep edge they take in its tail.", "The rest of the states lies in shells that aren't named, such as most elements' outer s, or in no orbital, as between the atoms. Most metals' empty p shells aren't projected on, so their neighbours' counts and shares take in part of that weight.", "The d shell of La is wide enough to take in part of the neighbours' states, so its weight in the filled states and at the Fermi level can be too high.", "The f shell of La is empty in the free atom, so its count is mixed in from other states, and its weight in the filled states and at the Fermi level depends much on the projection."], "values": {"filled_shells": {"La 5d": {"electrons_per_atom": 2.3, "centre_eV": -2.15, "lower_mark_eV": -6.2, "upper_mark_eV": -0.2}, "La 4f": {"electrons_per_atom": 0.1, "centre_eV": -1.69, "lower_mark_eV": -4.2, "upper_mark_eV": -0.2}, "Cu 3d": {"electrons_per_atom": 9.7, "centre_eV": -3.19, "lower_mark_eV": -3.8, "upper_mark_eV": -2.5}, "Ga 4s": {"electrons_per_atom": 1.3, "centre_eV": -6.32, "lower_mark_eV": -7.9, "upper_mark_eV": -1.9}, "Ga 4p": {"electrons_per_atom": 2.7, "centre_eV": -2.2, "lower_mark_eV": -4.9, "upper_mark_eV": -0.3}}, "states_at_the_fermi_level_per_eV_per_atom": 0.66, "mean_states_per_eV_per_atom_in_ranges_from_the_fermi_level": {"−1.5 to 0 eV": 0.56, "−0.3 to 0 eV": 0.65, "0 to 0.3 eV": 0.6, "0 to 1.5 eV": 0.4}, "shares_at_the_fermi_level_percent": {"La 5d": 39, "Ga 4p": 34, "Cu 3d": 8, "La 4f": 3, "Ga 4s": 2, "the rest": 15}, "states_at_the_fermi_level_per_eV_per_atom_of_its_element": {"La 5d": 1.3, "La 4f": 0.09, "Cu 3d": 0.14, "Ga 4s": 0.036, "Ga 4p": 0.74}}, "structure": {"cell": {"a": 4.352, "c": 9.972}, "sites": [["La", "2g", 0, 0.5, 0.2661], ["Mg", "1a", 0, 0, 0], ["Cu", "1c", 0.5, 0.5, 0.5], ["Cu", "1d", 0, 0, 0.5], ["Cu", "2g", 0, 0.5, 0.8647], ["Ga", "1b", 0.5, 0.5, 0], ["Ga", "2g", 0, 0.5, 0.6229]], "relaxed_in": "r²SCAN", "starting_structure": "a calculated one from the Alexandria database"}, "ground_state": {"method": "r²SCAN", "program": "our DFT code", "energy_above_hull_meV_per_atom": 58, "magnetic_order": "none"}, "notes_on_the_results": {"notes": ["Within 1.5 eV of the Fermi level the density of states, per eV and atom and averaged over about 0.1 eV, is highest (0.80) at −0.35 eV. It stays above half of that from −1.43 to +0.78 eV. Within 1.5 eV of the Fermi level it is lowest (0.22) at +1.45 eV."]}, "run_times": {"this_property": ["Our DFT code, r²SCAN single point with density of states (10 atoms, 256 k-points, 1,575-point k-mesh for the density of states): 22 s on 16 vCPUs (AMD EPYC)."]}}